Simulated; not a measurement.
{"formula": "La4IrGe2", "space_group": "C2/m", "property": "Mössbauer parameters", "of": {"nucleus": "193Ir"}, "method": {"name": "r²SCAN", "program": "our DFT code", "known_error": "In our tests its isomer shifts missed 7 measured ones by 0.12 mm/s on average, of a range of 2.5, but none was in an alloy."}, "notes": ["The parameters are for atoms at rest. They are calculated with harder PAW data than usual. Velocities are for the γ ray of 73 keV. The splitting has the sign of eQVzz, for the ground level's tabulated quadrupole moment Q of +751 mb (Stone, IAEA, INDC(NDS)-0833, 2021).", "The hyperfine field rests on the calculated magnetic order, leaves out its orbital and dipolar parts, which can be as large, and isn't given as a value. It has hardly been tested at this nucleus, and may be several times off.", "The isomer shift is against Ir metal, from the density at the nucleus by a straight line that is fitted to the measured shifts of 7 sites. So few sites make the known error itself unsure, and five of them are complex ions, which we calculated in salts of our own choice. We have compared this nucleus's splitting with measurement in only one oxide, where they agreed.", "Spin–orbit coupling is left out, which can move the gradients at and beside Ir. In our tests it moved some heavy elements' by next to nothing, and Bi's in Bi₂Se₃ by over half.", "The gradients are those of the magnetic state, whose order, uneven filling of the orbitals or slight distortion can give a site a gradient or an asymmetry that the structure's symmetry forbids.", "In our repeats, our DFT code's and VASP's largest splittings of this nucleus differed by over a quarter in 8 of 34 crystals."], "caution": "The crystal's structure or ground state is in some doubt; see the notes after the results.", "structure": {"cell": {"a": 11.514, "b": 4.629, "c": 8.673, "beta": 121.41}, "sites": [["La", "4i", 0.0817, 0, 0.3604], ["La", "4i", 0.3169, 0, 0.9335], ["Ir", "2a", 0, 0, 0], ["Ge", "4i", 0.3737, 0, 0.3579]], "relaxed_in": "r²SCAN", "starting_structure": "a calculated one from the Alexandria database"}, "values": {"sites": {"Ir": {"isomer_shift_mm_per_s": 3.34, "contact_hyperfine_field_T": null}}}, "ground_state": {"method": "r²SCAN", "program": "our DFT code", "energy_above_hull_meV_per_atom": 66, "magnetic_order": "ferromagnetic", "kind_of_order_is_decided_in_this_method": false}, "notes_on_the_results": {"notes": ["At Ir the calculation gives a contact hyperfine field of −3.8 T, counted as positive along the crystal's net spin moment.", "By Löwdin's projections, Ir's d orbitals hold 8.04 electrons, and dxy + dx²−y² − (dxz + dyz)/2 − dz² is +0.05, with z along the axis of Vzz. These counts move charge from anions to cations, so they compare only between sites with like neighbours, and to about 0.03 electron. A positive imbalance makes Vzz more positive, but uneven p orbitals, which aren't counted, often outweigh it.", "The remaining notes are on the crystal's structure and ground state.", "DFT often gives a metal weak moments that the real one lacks, so this one's may not be real."]}, "run_times": {"this_property": ["Our DFT code, r²SCAN single point with electric field gradients, 2 runs (7 atoms, spin-polarised, 800 eV cutoff): 2.9 min (945 k-points) and 6.6 min (2,160 k-points) on 16 vCPUs.", "Our DFT code, r²SCAN single point (7 atoms, 450 k-points, spin-polarised): 63 s on 16 vCPUs (AMD EPYC).", "Together these used 2.8 vCPU-hours."]}}